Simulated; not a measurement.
{"formula": "Tl2Hg3Se4", "space_group": "C2/c", "property": "the gap in a hybrid whose exact exchange follows the crystal's screening at every distance", "method": {"name": "a range-separated dielectric-dependent hybrid, starting from the crystal as relaxed in r²SCAN+rVV10", "program": "dft", "run_in": "DD-RSH-CAM with spin–orbit coupling", "in_general": "DD-RSH-CAM (Chen et al., 2018, Phys. Rev. Materials 2, 073803) has full exact exchange at short range, and at long range a share 1/ε∞, by r²SCAN. Elements beyond Ni bring spin–orbit coupling, except beside some lanthanides. Zero-point motion is omitted. On 37 semiconductors without O or Cu, at measured cells, its mean error was 0.16 eV, and plain HSE06's 0.22. Many oxides' gaps are 0.5 to 1 eV too wide. The DFT code gives the permittivity, the screening and the levels. Our own scripts fit the range, and find the band edges, taking levels between the k-mesh's points from a like hybrid of shorter range."}, "values": {"band_gap_by_DD-RSH-CAM_in_eV": 1.82, "excess_of_the_least_direct_gap_over_the_band_gap_by_DD-RSH-CAM_in_eV": 0.18, "electronic_permittivity_by_r²SCAN": 9.98, "inverse_range_of_the_screening_in_Å⁻¹": 1.2}, "structure": {"cell": {"a": 12.01, "b": 6.972, "c": 13.282, "beta": 116.2}, "sites": [["Tl", "8f", 0.1661, 0.0861, 0.0472], ["Hg", "4e", 0, 0.1349, 0.25], ["Hg", "8f", 0.0572, 0.3802, 0.6528], ["Se", "8f", 0.0987, 0.3597, 0.4325], ["Se", "8f", 0.1839, 0.1026, 0.7624]], "relaxed_in": "r²SCAN+rVV10", "starting_structure": "a measured one from the Crystallography Open Database"}, "notes_on_the_results": {"notes": ["The DFT code calculated the crystal as relaxed in r²SCAN+rVV10, with no atom moved, and made its orbitals self-consistent in the dielectric-dependent hybrid DD-RSH-CAM. Here its share of exact exchange falls from 100% at short range to 10.0% at long range, and the rest is PBE's. The share is half way down when two electrons are 0.40 Å apart.", "The share at long range is the inverse of the electronic permittivity, which by perturbation theory in r²SCAN is 9.98, the mean of the principal values 9.22, 9.81 and 10.90.", "The inverse range, μ = 1.20 Å⁻¹, is fitted to the screening, as calculated at 2050 wavevectors in the random-phase approximation on r²SCAN's bands.", "Band gap in DD-RSH-CAM, with spin–orbit coupling: 1.82 eV, indirect, from a point near k = (0.81, 0.35, −0.29) to Γ. The least direct gap is 2.00 eV, at Γ. Without the coupling the band gap is 1.85 eV. The change that the coupling makes was found on a coarser k-mesh. Here k is in the reciprocal axes of the conventional cell."]}, "run_times": {"this_calculation": ["r²SCAN DFPT permittivity and Born charges with their ground state (18 atoms, 50 k-points, 50-point k-mesh for the density and further k-points of its own for the field's response): 3.9 min on 16 vCPUs (AMD EPYC).", "RPA@r²SCAN dielectric matrix at one q-point with its ground state (18 atoms, 3 k-points, 2,081 empty bands, 150 eV screening cutoff): 76 s on 16 vCPUs (AMD EPYC).", "DD-RSH-CAM single point (18 atoms, 32 k-points): 6.6 min on 32 vCPUs (AMD EPYC).", "DD-RSH-CAM single point (18 atoms, 15 k-points): 7.1 min on 16 vCPUs (Intel Xeon).", "DD-RSH-CAM's screened stand-in single point with band energies (18 atoms, 32 k-points, bands at 5 k-points): 5.5 min on 32 vCPUs (AMD EPYC).", "DD-RSH-CAM's screened stand-in single point with band energies (18 atoms, 15 k-points, bands at 10 k-points): 4.7 min on 16 vCPUs (AMD EPYC).", "r²SCAN+SOC single point with band energies (18 atoms, 15 k-points, with a search for the band edges over many further k-points): 64 s on 16 vCPUs (Intel Xeon).", "DD-RSH-CAM+SOC single point (18 atoms, 15 k-points): 22 min on 32 vCPUs (Intel Xeon).", "DD-RSH-CAM's screened stand-in+SOC single point with band energies (18 atoms, 15 k-points, bands at 2 k-points): 43 min on 8 vCPUs (Intel Xeon).", "Together these used 29 vCPU-hours."]}}